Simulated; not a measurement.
{"formula": "CaIn2Se4", "space_group": "Cmcm", "property": "effective masses", "method": {"name": "r²SCAN+rVV10 without spin–orbit coupling or phonons, as the bare bands' conductivity masses, averaged over each edge's carriers at 300 K", "program": "The DFT code and BoltzTraP2 26.3.1", "known_error": "In our tests against HSE06 with spin–orbit coupling, r²SCAN's mean masses were 8% off for the electrons of 12 semiconductors and 13% off for the holes of nine, which were mostly too light."}, "notes": ["A carrier's mass is the harmonic mean over directions.", "The distance to the next band is the least at one k-point, among the states within 0.1 eV of the edge.", "Spin–orbit coupling on its heavy atoms can change the masses markedly.", "Coordinates of k are in the reciprocal axes of the conventional cell."], "caution": "Some of these results are doubtful; see the notes after them.", "values": {"electron_mass_mₑ": 0.27, "electron_masses_by_direction_mₑ": {"along c": 0.15, "along a": 0.27, "along b": 1.3}, "electron_density_of_states_mass_mₑ": 0.55, "effective_density_of_conduction_states_at_300_K_per_cm3": 1e+19, "conduction_bottom_at": "zone-boundary point k = (0.5, 0.5, 0)", "distance_to_the_next_conduction_band_eV": 1.75, "hole_mass_mₑ": 1.0, "hole_masses_by_direction_mₑ": {"along a": 0.89, "along b": 1.0, "along c": 1.3}, "hole_density_of_states_mass_mₑ": 1.9, "effective_density_of_valence_states_at_300_K_per_cm3": 6.6e+19, "valence_top_at": "near k = (0.19, 0, 0)", "distance_to_the_next_valence_band_eV": 0.0}, "structure": {"cell": {"a": 4.023, "b": 13.248, "c": 12.947}, "sites": [["Ca", "4c", 0, 0.1056, 0.25], ["In", "8f", 0, 0.3616, 0.0682], ["Se", "4a", 0, 0, 0], ["Se", "4c", 0, 0.4504, 0.25], ["Se", "8f", 0, 0.2783, 0.6175]], "relaxed_in": "r²SCAN+rVV10", "starting_structure": "a calculated one from the Alexandria database"}, "ground_state": {"method": "r²SCAN+rVV10", "program": "dft", "energy_above_hull_meV_per_atom": 34, "magnetic_order": "none"}, "notes_on_the_results": {"notes": ["With spin–orbit coupling the valence top is at Γ, so the holes' masses may differ from these.", "The remaining notes are on the crystal's structure and ground state.", "Another structure of this formula, one built by analogy with a form of CaAl₂Se₄, in space group Cccm, lies 10 meV per atom below the crystal.", "At its size, the gap in r²SCAN+rVV10 is typically 20 to 40% too narrow, by our tests, and can be under half the real one."]}, "run_times": {"this_property": ["r²SCAN+rVV10 single point with band energies, 6 runs (14 atoms, 80 k-points): from 17 s (bands at 261 k-points) to 40 s (bands at 242 k-points) on 16 vCPUs, summing to 3.1 min.", "BoltzTraP2, band interpolation and Boltzmann transport (14 atoms, 6 bands, 759 irreducible k-points): 29 s on 4 vCPUs (AMD EPYC).", "Together these used 52 vCPU-minutes."]}}